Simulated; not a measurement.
{"property": "adsorption energy", "adsorbate": "TaF5", "adsorbate_name": "tantalum pentafluoride", "adsorbate_formula": "F5Ta", "surface": "Ru(0001), with a full layer of H in fcc hollows", "series": ["Adsorption of compounds of Ta on Ru(0001), with a full layer of H in fcc hollows, changing the ligands", "Adsorption of TaF5 on Ru(0001), changing how the surface is ended"], "definition": "The energy of the slab with one adsorbate, less those of the relaxed clean slab and the free adsorbate, so that a negative one means binding. It has no zero-point, thermal or spin–orbit term.", "method": "Plane-wave PAW DFT, with a dipole correction and Gaussian smearing of 0.2 eV, extrapolated to none. r²SCAN+rVV10 relaxed the slabs at a cutoff of 570 eV with a shifted 2×2 mesh, and their energies are single points with a shifted 3×3 mesh. rev-vdW-DF2 and vdW-DF2 each relaxed the lowest structure and its references again, with no search of its own (so a looser form may be lower in it) and with the slab scaled to its own lattice, at 510 eV (570 for vdW-DF2). The free adsorbate is in a box, at Γ with 0.01 eV of smearing. The DFT code's cutoffs are the middle of a smooth edge, and its single points have its search for lower electronic states. The slab's runs have no spin.", "slab": "The slab was cut from the bulk crystal, with 4 atomic layers. The lowest 2 are held at the bulk's places. Its cell has 64 Ru and 16 H, and one adsorbate on one side, which is 0.99 per nm².", "search": "The learned potential PET-MAD with D3 and another learned potential proposed poses from 208 starts and 48 further moves. DFT took a few steps in 10 trials, and went on to relax 4. The search was for the whole molecule, and didn't look for its reactions, whose products may lie much lower. Starts were put in contact, so a barrier may lie between the gas and a structure here.", "known_errors": "This sort of face wasn't checked against measurements. On others r²SCAN+rVV10 mostly bound small adsorbates too strongly, with mean errors of 23% for atoms, radicals and CO on bare metals, 31% for other molecules there and 41% on bare conducting compounds. Against the RPA on its own structures, on Cu, Ru, Mo and TiN, r²SCAN+rVV10 bound molecules more strongly by 0.42 eV on average (44%, in 38 cases), and atoms and radicals by 0.45 eV (12%, in 17). rev-vdW-DF2 did so by 21% and 13%. In 70 random cases, two searches that were at least as thorough as this one differed by over 0.05 eV in five (by up to 1.2 eV, or about 50%), and in a sixth only one of them found a minimum with the molecule whole. So a lower structure is missed in a few per cent or more. In 25 cases, 1.3 to 2 times the area moved the energy by 0.02 eV on average (1%), and 0.19 at most. On ten metallic faces two more held layers moved CO's and O's energies by 0.06 eV on average (2%), and by 0.13 at most.", "notes": ["The energies count from a single molecule, but its vapour can be largely dimers or larger clusters, from which it would bind less strongly."], "adsorption_energy_eV": {"r²SCAN+rVV10": -0.43, "rev-vdW-DF2": -0.26, "vdW-DF2": -0.29}, "agreement": "The 3 functionals agree on the sign. They span 0.17 eV, or 40% of r²SCAN+rVV10's value.", "in_r²SCAN+rVV10": {"geometry": {"about": "A bond here is a distance within 0.4 Å of the sum of two covalent radii, or 0.3 Å with H, and a partial one within about 0.7 Å.", "binding": "Its Ta is near enough to the surface's H for a long or partial bond.", "bonds_to_the_surface": {"adsorbate Ta (which had bonds to 5 F) to surface H (which had bonds to 3 Ru)": {"ang": [2.68], "bond_index_ICOBI": [0.06]}}, "height_of_its_lowest_F_over_the_outermost_Ru_ang": 3.33, "its_most_changed_bonds_free_and_adsorbed_ang": {"Ta–F": [[1.842, 1.872], [1.842, 1.872], [1.842, 1.829], [1.877, 1.869]]}, "largest_move_in_the_slab_but_for_H_ang": {"Ru": 0.01}, "shortest_distance_to_its_periodic_images_ang": 7.12}, "parts_of_the_energy_eV": {"straining_the_slab": 0.01, "straining_the_adsorbate": 0.16, "joining_the_two_in_those_shapes": -0.6}, "rVV10's_term_within_the_whole_eV": -0.35, "bader_charges_e": {"net_on_the_adsorbate's_atoms": -0.1, "at_its_closest_bonds_before_and_after": {"adsorbate Ta (which had bonds to 5 F)": [3.2, 3.19], "surface H (which had bonds to 3 Ru)": [-0.25, -0.33]}}, "dipole_of_the_free_adsorbate_debye": 0.01, "work_function_clean_and_covered_eV": [5.08, 5.15], "vibrations": {"about": "Harmonic and unscaled. The slab is fixed. Modes against the surface are rough, and those under 100 cm⁻¹ aren't listed.", "free_per_cm": [738, 713, 711, 660, 649, 280, 279, 237, 204, 203, 104, 102], "adsorbed_per_cm": [732, 710, 652, 651, 631, 306, 219, 216, 207, 195, 194], "change_of_zero_point_energy_on_adsorption_eV": 0.01}, "other_relaxed_structures": [{"binding": "No atom of it is within bonding distance of the surface, and it has no ordinary hydrogen bond.", "energy_from_the_same_zero_eV": -0.42}], "structure": {"about": "In Å, from the slab's nearest atom, with z along the outward normal.", "cell_ang": [[10.788, 0.0, 0.0], [-5.394, 9.343, 0.0], [0.0, 0.0, 28.0]], "adsorbate": ["Ta -1.16 -2.46 2.75", "F -2.04 -4.07 2.38", "F 0.44 -3.34 2.32", "F -0.27 -0.86 2.38", "F -2.75 -1.58 2.31", "F -1.16 -2.46 4.57"], "nearest_atoms_of_the_slab": ["H 0.00 0.00 0.00", "H -2.71 -4.69 0.00", "H -1.32 -2.36 0.07", "H 1.36 -2.33 0.01", "H -0.01 -4.70 0.01", "H -4.06 -2.35 0.01", "H -2.70 0.00 0.02", "Ru -2.70 -1.57 -1.02", "Ru -1.35 -3.90 -1.01", "Ru -0.01 -1.57 -1.01", "H 2.70 -4.68 0.02", "Ru 1.35 -3.90 -1.02", "H -1.35 -7.02 0.02", "H -5.39 -0.01 0.02", "H 2.69 -0.01 0.02"]}}, "as_the_other_functionals_relaxed_it": {"rev-vdW-DF2": {"lattice_longer_by_percent": 0.5, "binding": "No atom of it is within bonding distance of the surface, and it has no ordinary hydrogen bond.", "distance_from_its_Ta_to_H_ang": 2.88}, "vdW-DF2": {"lattice_longer_by_percent": 3.6, "binding": "No atom of it is within bonding distance of the surface, and it has no ordinary hydrogen bond.", "distance_from_its_Ta_to_H_ang": 2.92}}, "orbital_levels_from_the_vacuum_eV": {"about": "An empty level within 1.2 eV of the vacuum is left out.", "r²SCAN+rVV10": {"free_adsorbate": {"highest_filled": -10.66, "lowest_empty": -3.19}}}, "runs_below": "They are those on the slab with its adsorbate, and any that ran out of memory. The references' had like inputs, and are left out with their warnings. The first steps were stopped after six on purpose, which the DFT code can call a failure.", "run_times": ["relaxations with a learned potential, and not DFT (86 atoms): 14 s on one shared H100.", "search for poses with the learned potential PET-MAD-S 1.6.0 and D3 (86 atoms): 701 s on 16 vCPUs (Intel Xeon).", "r²SCAN+rVV10 first steps from several poses in the DFT code, 3 runs (86 atoms): 796 to 1,712 s each on 8 vCPUs (AMD EPYC, Intel Xeon).", "r²SCAN+rVV10 relaxation, 4 runs (86 atoms): 117 to 566 s each on 8 vCPUs (AMD EPYC, Intel Xeon).", "r²SCAN+rVV10 forces at displaced structures, for vibrations, in the DFT code (86 atoms): 6,716 s on 8 vCPUs (Intel Xeon).", "run in the DFT code that needed more memory: 539 s on 8 vCPUs (AMD EPYC).", "r²SCAN+rVV10 single point (86 atoms): 350 s on 16 vCPUs (AMD EPYC).", "r²SCAN+rVV10 single point (86 atoms): 871 s on 8 vCPUs (Intel Xeon).", "rev-vdW-DF2 relaxation (86 atoms): 753 s on 8 vCPUs (Intel Xeon).", "rev-vdW-DF2 single point (86 atoms): 82 s on 8 vCPUs (AMD EPYC).", "vdW-DF2 relaxation (86 atoms): 437 s on 8 vCPUs (Intel Xeon).", "vdW-DF2 single point (86 atoms): 121 s on 8 vCPUs (Intel Xeon)."]}